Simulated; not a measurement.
{"formula": "Cs2WI6", "space_group": "Fm-3m", "property": "magnetic ground state among collinear orders", "method": {"name": "r²SCAN+U+rVV10 (U = 3 eV on W)", "program": "dft", "known_error": "On oxides and halides with a U in our tests, it told rightly whether a magnet has a net moment or is an antiferromagnet in 158 of 184, missed measured ordered moments by 0.3 μB on average, and gave an order to 10 of 11 that really have none. Its competing phases and elements may have used any of our builds. Put on one zero, their energies agreed within 0.13 meV per atom in nine of ten, but about one magnetic run in fifty ended in another state."}, "notes": ["The moments are spins alone, and a site's is that within a sphere whose radius is about 0.4 of its atom's shortest bond. That holds only a third to three quarters of a 4d or 5d ion's spin.", "The values with spin–orbit coupling rest on a further run, with no atom moved and the spins started along c. All the others leave it out.", "The magnetic orders were compared without spin–orbit coupling, which is strong on W, and can change which is lowest."], "caution": "Some of these results are doubtful; see the notes after them.", "values": {"magnetic_order": "antiferromagnetic", "kind_of_order_is_decided_in_this_method": false, "net_moment_μB_per_formula_unit": 0.0, "site_moments_μB": {"W": [1.59, -1.59]}, "with_spin_orbit": {"sizes_of_spin_moments_μB": {"W": 1.57}}, "without_it_on_the_same_k_points": {"sizes_of_spin_moments_μB": {"W": 1.59}}, "list_of_orders": [{"order": "the ground state's order (spins opposed in half of the W–W pairs at 8.11 Å)", "energy_meV_per_magnetic_atom": -0.9}, {"order": "spins opposed in 2/3 of the W–W pairs at 8.11 Å", "energy_meV_per_magnetic_atom": -0.7}, {"order": "parallel spins", "energy_meV_per_magnetic_atom": 0}, {"order": "no moments", "energy_meV_per_magnetic_atom": 1204}]}, "structure": {"cell": {"a": 11.469}, "sites": [["Cs", "8c", 0.25, 0.25, 0.25], ["W", "4a", 0, 0, 0], ["I", "24e", 0.2424, 0, 0]], "relaxed_in": "r²SCAN+U+rVV10 (U = 3 eV on W)", "starting_structure": "a calculated one, made by putting other elements into a structure from the Materials Project or the Crystallography Open Database and relaxing it with the learned potential PET-OMat"}, "ground_state": {"method": "r²SCAN+U+rVV10", "program": "dft", "energy_above_hull_meV_per_atom": 6}, "notes_on_the_results": {"notes": ["By their coarse meshes of k-points, the list's energies can be several meV off.", "The magnetic order is undecided, since the lowest states are too close to rank with confidence. One of them has a net moment of 2.0 μB per formula unit, and the values are for another. Spins are opposed in half of the W–W pairs at 8.11 Å and in all at 11.47 Å. The spins form alternating (1 1 −1) layers, 6.6 Å apart. In the usual cubic axes of the undistorted crystal, they are (111) layers. With its spins parallel, the net moment is 2.00 μB per formula unit, which counts the spin outside the spheres too. The spins lie 8.1 Å or more apart and hardly couple, so they would be paramagnetic at all but the lowest temperatures.", "This is the lowest state found from four collinear starts. The list's distances and energies, per W, are from rougher runs with fewer k-points, on the structure relaxed from parallel spins. With the full k-points, and relaxed only where that promised a gain, this state lies 0.9 meV per W below parallel spins. Relaxing this order promised next to no gain, so its structure is the one to which the parallel start relaxed. The gap depends on the order: in r²SCAN+U+rVV10 and on the same k-points, another state, with a net moment of 2.0 μB per formula unit, has a gap that is 0.13 eV narrower.", "The electrons with a U may settle in several states, and this is the lowest that a search found in this cell. The orbitals with a U have less symmetry than the starting structure, and the atoms were free to follow. A run that starts from free atoms' orbitals, with high parallel spins, ends instead in a metal. That lies 25 meV per atom above the lowest state that a search of the orbitals finds, with both on a starting guess that a learned potential had relaxed and DFT hadn't.", "The ground state's band edges weren't searched for again with spin–orbit coupling, so its gap with that may be too wide.", "The gap in r²SCAN+U+rVV10 may be too narrow, but a U on Mo or W can also open a gap in a crystal that is really a metal."]}}